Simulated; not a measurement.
{"material": "amorphous Si₀.₉Sc₀.₁O₁.₉₅ on Si", "family": "amorphous insulators on silicon, germanium and other cubic channels", "design": {"channel": "Si", "host": "Si", "guest": "Sc", "share": 0.1, "nitrogen": 0}, "what": "one cell of amorphous Si₀.₉Sc₀.₁O₁.₉₅", "formula": "Sc4O76Si35", "method": "Quenched from the melt with the learned potential PET-MAD, which also gave the vibrations, and relaxed with its cell in r²SCAN (our DFT code). The gap with vibrations is from one snapshot, so its difference from the gap at rest is noisy. A gap is at Γ. It passes over one filled level for every 20 anions, and up to as many empty ones that are spread over fewer than ten atoms. The optical permittivity is from r²SCAN in VASP.", "check_against_measurements": {"summary": "This method failed its check, against internal photoemission from one group on 12 channels and photoemission from seven groups on silicon. Between channels, a change in the insulator's conduction edge over the channel's valence edge was 0.68 eV off (root mean square), where 0.5 was allowed and predicting no change gives 0.70. A change of insulator was 0.69 eV off for electrons, against 0.64, and 0.87 for holes, against 0.92. Without silica, both were about twice as far off as predicting no change. Against internal photoemission, the conduction edges of insulators other than silica lay 0.5 eV too low on silicon, on average, and 0.5 eV too high on germanium. Barriers for holes were 0.7 eV too high on average, and Al₂O₃'s and HfO₂'s on silicon 0.9 to 2.3 eV too high. Nine of the alloy channels weren't compared, SiGe among them. The channel's gap, which the barrier for electrons subtracts, is unchecked, as are the density, the permittivity and the bonds.", "properties": {}}, "caveats": ["By our own rule, a cell is partly crystallised if its cations' strongest Bragg peak is over half a perfect crystal's. Glassy ones have 0.15 to 0.4 of it, and some lie between.", "The hybrid's gaps of these glasses can miss those of real films by about 2 eV either way. Silica's is 9.9 eV against a measured 8.9 (Afanas'ev and Stesmans, 2000)."], "quench_ps": 13.8, "partly_crystallised": false, "density_g_cm3": 2.404, "optical_permittivity_zz": 2.285, "gap_ev": {"r2scan": 5.609, "hse06": 7.21, "dielectric_dependent_pbe0": 9.474, "dielectric_dependent_pbe0_with_vibrations": 9.824}, "cations": {"Sc": {"anions_around": 4.5, "median_bond_angstrom": 1.983}, "Si": {"anions_around": 4.0, "median_bond_angstrom": 1.616}}, "largest_force_left_ev_angstrom": 0.022, "structure_from_learned_potential": {"lattice_angstrom": [[11.846, 0.0, 0.0], [0.0, 11.846, 0.0], [0.0, 0.0, 11.846]], "sites_fractional": [["O", 0.7389, 0.3072, 0.6218], ["Si", 0.1882, 0.8182, 0.9236], ["Si", 0.4345, 0.1342, 0.7376], ["O", 0.184, 0.8701, 0.2462], ["O", 0.8961, 0.722, 0.883], ["O", 0.5234, 0.4237, 0.52], ["O", 0.5848, 0.831, 0.3427], ["Si", 0.7368, 0.4052, 0.2955], ["O", 0.244, 0.6597, 0.4247], ["O", 0.2943, 0.0321, 0.3602], ["O", 0.7866, 0.8838, 0.6483], ["O", 0.1215, 0.0961, 0.5439], ["O", 0.4102, 0.5429, 0.0733], ["O", 0.66, 0.699, 0.6659], ["O", 0.4222, 0.7649, 0.0501], ["Si", 0.4519, 0.3136, 0.5569], ["O", 0.1784, 0.2527, 0.9857], ["O", 0.9228, 0.9407, 0.9479], ["O", 0.0734, 0.6758, 0.7286], ["O", 0.9395, 0.0143, 0.7369], ["Si", 0.0951, 0.158, 0.2308], ["Si", 0.0104, 0.1153, 0.4725], ["Si", 0.5281, 0.501, 0.4058], ["O", 0.6405, 0.1752, 0.4693], ["Si", 0.9602, 0.6344, 0.7946], ["O", 0.6051, 0.4374, 0.3134], ["Si", 0.802, 0.9555, 0.0067], ["Si", 0.7379, 0.5892, 0.6776], ["Si", 0.0934, 0.4134, 0.2597], ["O", 0.8643, 0.629, 0.0824], ["O", 0.3237, 0.6717, 0.2244], ["O", 0.6949, 0.6354, 0.9469], ["O", 0.1403, 0.2838, 0.2643], ["O", 0.9231, 0.4313, 0.5753], ["O", 0.3515, 0.3755, 0.9484], ["Sc", 0.9357, 0.4503, 0.0031], ["O", 0.5054, 0.9512, 0.9755], ["O", 0.1873, 0.8665, 0.5122], ["O", 0.3705, 0.0692, 0.6423], ["Si", 0.6594, 0.8345, 0.6663], ["O", 0.7218, 0.3033, 0.2017], ["Si", 0.7944, 0.4037, 0.5426], ["O", 0.1281, 0.7615, 0.0316], ["O", 0.2853, 0.9094, 0.9596], ["Sc", 0.8034, 0.208, 0.065], ["O", 0.5998, 0.8695, 0.784], ["O", 0.1045, 0.8893, 0.8394], ["O", 0.5811, 0.6264, 0.4141], ["Si", 0.5909, 0.2535, 0.1562], ["Si", 0.5158, 0.8854, 0.4472], ["Si", 0.4551, 0.4273, 0.0186], ["Sc", 0.2589, 0.0159, 0.5194], ["O", 0.6973, 0.5028, 0.7753], ["O", 0.3989, 0.5062, 0.3619], ["O", 0.0301, 0.4322, 0.3803], ["Si", 0.2101, 0.6601, 0.7334], ["O", 0.3746, 0.9556, 0.1598], ["Si", 0.2923, 0.5813, 0.3254], ["Si", 0.8054, 0.7074, 0.9843], ["O", 0.0268, 0.1008, 0.3353], ["O", 0.2421, 0.5274, 0.7227], ["O", 0.5034, 0.0167, 0.4142], ["O", 0.7145, 0.0035, 0.912], ["O", 0.9795, 0.6772, 0.2592], ["O", 0.586, 0.881, 0.5626], ["Si", 0.6674, 0.1951, 0.6013], ["Si", 0.682, 0.5016, 0.9116], ["O", 0.0228, 0.4361, 0.1474], ["O", 0.7846, 0.3607, 0.4136], ["O", 0.1389, 0.3921, 0.5725], ["O", 0.0115, 0.1718, 0.1206], ["O", 0.9413, 0.2781, 0.9623], ["Si", 0.5886, 0.9743, 0.8708], ["O", 0.6387, 0.1931, 0.0467], ["Si", 0.5275, 0.1473, 0.3936], ["O", 0.5493, 0.6616, 0.1993], ["Si", 0.2257, 0.4021, 0.6756], ["O", 0.77, 0.4246, 0.9807], ["O", 0.7533, 0.7039, 0.2749], ["Si", 0.8446, 0.0075, 0.6395], ["O", 0.9028, 0.0402, 0.5198], ["O", 0.7277, 0.5206, 0.5595], ["O", 0.4315, 0.2307, 0.4505], ["O", 0.9783, 0.2468, 0.4908], ["O", 0.2489, 0.7181, 0.8503], ["Si", 0.3964, 0.8989, 0.0377], ["O", 0.1936, 0.0822, 0.1769], ["O", 0.1933, 0.3278, 0.7845], ["Si", 0.4297, 0.6613, 0.1343], ["O", 0.196, 0.5072, 0.2652], ["Si", 0.2629, 0.981, 0.2401], ["O", 0.3969, 0.8217, 0.4679], ["O", 0.5293, 0.2312, 0.6517], ["O", 0.357, 0.1931, 0.8327], ["O", 0.5452, 0.1807, 0.2631], ["O", 0.5557, 0.4557, 0.9327], ["Si", 0.6211, 0.7057, 0.307], ["Si", 0.2702, 0.2845, 0.8889], ["Si", 0.2749, 0.7668, 0.508], ["Si", 0.0233, 0.3737, 0.503], ["O", 0.0617, 0.0986, 0.9003], ["Sc", 0.1263, 0.732, 0.1923], ["O", 0.7344, 0.0931, 0.6589], ["O", 0.3443, 0.3494, 0.6273], ["O", 0.8183, 0.5019, 0.2501], ["O", 0.5401, 0.0801, 0.8005], ["O", 0.8111, 0.0494, 0.1025], ["O", 0.7656, 0.8262, 0.039], ["Si", 0.8591, 0.6316, 0.2228], ["Si", 0.0071, 0.9835, 0.8519], ["O", 0.4971, 0.3463, 0.1216], ["O", 0.8676, 0.6229, 0.6951], ["Si", 0.0517, 0.1998, 0.9897], ["O", 0.285, 0.7146, 0.6335], ["O", 0.9874, 0.5237, 0.8676]]}, "structure_after_r2scan": {"lattice_angstrom": [[11.725, -0.136, 0.189], [-0.136, 12.076, 0.038], [0.189, 0.038, 11.61]], "sites_fractional": [["O", 0.7318, 0.3111, 0.6229], ["Si", 0.1939, 0.8246, 0.9178], ["Si", 0.4343, 0.1342, 0.7444], ["O", 0.1752, 0.8724, 0.2623], ["O", 0.8955, 0.7276, 0.8734], ["O", 0.5267, 0.4183, 0.5151], ["O", 0.6072, 0.8346, 0.3532], ["Si", 0.7351, 0.4076, 0.2899], ["O", 0.2284, 0.6617, 0.4174], ["O", 0.2925, 0.0369, 0.3636], ["O", 0.7705, 0.8891, 0.6439], ["O", 0.1157, 0.0937, 0.5485], ["O", 0.4265, 0.5442, 0.0793], ["O", 0.6565, 0.6989, 0.6675], ["O", 0.4218, 0.764, 0.0442], ["Si", 0.452, 0.3113, 0.5587], ["O", 0.1782, 0.2488, 0.9914], ["O", 0.9285, 0.9424, 0.9573], ["O", 0.0787, 0.681, 0.7185], ["O", 0.9331, 0.0052, 0.7387], ["Si", 0.0933, 0.1538, 0.2263], ["Si", 0.0066, 0.1161, 0.4762], ["Si", 0.529, 0.5056, 0.4066], ["O", 0.6399, 0.1709, 0.4716], ["Si", 0.9598, 0.6412, 0.7831], ["O", 0.6052, 0.4494, 0.3049], ["Si", 0.8005, 0.952, 0.0089], ["Si", 0.7405, 0.5959, 0.6714], ["Si", 0.0982, 0.4053, 0.2535], ["O", 0.8733, 0.6349, 0.077], ["O", 0.3186, 0.669, 0.2195], ["O", 0.6949, 0.6333, 0.952], ["O", 0.1414, 0.2777, 0.2537], ["O", 0.9197, 0.4306, 0.575], ["O", 0.3479, 0.3835, 0.9553], ["Sc", 0.9397, 0.4502, 0.9971], ["O", 0.5148, 0.955, 0.9908], ["O", 0.1942, 0.8654, 0.5213], ["O", 0.364, 0.0708, 0.6526], ["Si", 0.6461, 0.8314, 0.6703], ["O", 0.7186, 0.3035, 0.2007], ["Si", 0.7898, 0.4073, 0.5413], ["O", 0.1344, 0.7709, 0.0324], ["O", 0.2967, 0.9117, 0.9507], ["Sc", 0.8048, 0.1987, 0.0682], ["O", 0.5924, 0.8652, 0.7946], ["O", 0.11, 0.8965, 0.8366], ["O", 0.5835, 0.6288, 0.4192], ["Si", 0.5887, 0.2525, 0.1546], ["Si", 0.5156, 0.8822, 0.4462], ["Si", 0.458, 0.428, 0.0216], ["Sc", 0.2553, 0.0177, 0.5277], ["O", 0.7091, 0.5083, 0.7738], ["O", 0.3977, 0.5172, 0.3711], ["O", 0.0302, 0.4208, 0.3767], ["Si", 0.2147, 0.6609, 0.7271], ["O", 0.3688, 0.9457, 0.165], ["Si", 0.2884, 0.5798, 0.3255], ["Si", 0.8066, 0.7084, 0.9821], ["O", 0.0231, 0.1022, 0.3368], ["O", 0.2394, 0.5288, 0.7243], ["O", 0.5028, 0.0123, 0.4172], ["O", 0.7215, 0.0008, 0.9068], ["O", 0.9871, 0.6669, 0.2605], ["O", 0.5601, 0.8731, 0.575], ["Si", 0.6668, 0.1959, 0.6043], ["Si", 0.687, 0.503, 0.9119], ["O", 0.0318, 0.4329, 0.1395], ["O", 0.7786, 0.3638, 0.4107], ["O", 0.1368, 0.3912, 0.5755], ["O", 0.0062, 0.1625, 0.1178], ["O", 0.9411, 0.2773, 0.9619], ["Si", 0.5907, 0.9741, 0.875], ["O", 0.6401, 0.1931, 0.0438], ["Si", 0.5259, 0.1421, 0.3971], ["O", 0.5481, 0.6788, 0.2045], ["Si", 0.2242, 0.4049, 0.6782], ["O", 0.7736, 0.4298, 0.9823], ["O", 0.7596, 0.6968, 0.2742], ["Si", 0.8366, 0.0078, 0.6429], ["O", 0.8961, 0.04, 0.5196], ["O", 0.7275, 0.5239, 0.5548], ["O", 0.4301, 0.2241, 0.4563], ["O", 0.9756, 0.2442, 0.4999], ["O", 0.2508, 0.7246, 0.8427], ["Si", 0.3985, 0.8964, 0.0395], ["O", 0.1911, 0.0755, 0.1752], ["O", 0.1937, 0.331, 0.7914], ["Si", 0.4335, 0.6651, 0.1334], ["O", 0.2063, 0.4919, 0.266], ["Si", 0.2576, 0.9803, 0.2462], ["O", 0.397, 0.8115, 0.4404], ["O", 0.5262, 0.2302, 0.6565], ["O", 0.3624, 0.2013, 0.8405], ["O", 0.5428, 0.1775, 0.2638], ["O", 0.5596, 0.4508, 0.9287], ["Si", 0.6275, 0.7097, 0.3115], ["Si", 0.2725, 0.2891, 0.8944], ["Si", 0.2751, 0.7651, 0.4992], ["Si", 0.0215, 0.3701, 0.5053], ["O", 0.0594, 0.1036, 0.8896], ["Sc", 0.1312, 0.737, 0.1959], ["O", 0.734, 0.0994, 0.6658], ["O", 0.3434, 0.3529, 0.6279], ["O", 0.8244, 0.4979, 0.239], ["O", 0.5375, 0.075, 0.8039], ["O", 0.7998, 0.0428, 0.108], ["O", 0.7626, 0.8235, 0.0375], ["Si", 0.8655, 0.6275, 0.2194], ["Si", 0.0086, 0.9841, 0.8508], ["O", 0.4949, 0.3423, 0.1221], ["O", 0.8712, 0.6357, 0.6791], ["Si", 0.0496, 0.1985, 0.9853], ["O", 0.2966, 0.7063, 0.6218], ["O", 0.98, 0.5306, 0.8563]]}, "run_times": ["r²SCAN and HSE06 on the channel's crystal in our DFT code (8 atoms): 26 s on 16 vCPUs (Intel Xeon).", "melt, quench and vibrations of the glass with PET-MAD, 6 runs (115 atoms): 929 to 3,135 s each on 4 vCPUs (AMD EPYC, Intel Xeon).", "r²SCAN relaxation of the glass in our DFT code, 6 runs (115 atoms): 183 to 496 s each on 16 vCPUs (AMD EPYC, Intel Xeon).", "levels of the glass in our DFT code, once with HSE06 and twice with dielectric-dependent PBE0, 6 runs (115 atoms): 244 to 432 s each on 16 vCPUs (AMD EPYC, Intel Xeon).", "melt and quench of the insulator on the channel with PET-MAD, 10 runs (231 atoms): 555 to 1,466 s each on 16 vCPUs (AMD EPYC, Intel Xeon).", "r²SCAN relaxation of the stack in our DFT code, 10 runs (231 atoms): 99 to 175 s each on 16 vCPUs (AMD EPYC, Intel Xeon)."]}